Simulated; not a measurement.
{"formula": "LaAl3(BO3)4", "space_group": "R32", "property": "lattice thermal conductivity", "of": {"temperature_K": 600}, "method": {"name": "the phonons' Boltzmann equation with three-phonon, four-phonon and isotope scattering, and wave-like tunnelling between branches, on forces from r²SCAN", "program": "The DFT code, phono3py 4.13 and FourPhonon 1.3, with our own scripts for the force constants", "known_error": "In our test of r²SCAN near 300 K on 44 crystals that are bonded in three dimensions, it lay typically 13% above single crystals' measured values and 50% above polycrystals', and one in ten was off by a factor of 2."}, "notes": ["The crystal is taken as perfectly ordered, and any mixing of its elements on one kind of site, as in a solid solution, would usually lower the conductivity, and greatly if their masses differ widely.", "The conductivity is a mean over directions, for the perfect lattice as it is at 0 K, whether or not that survives to this temperature.", "The force constants were fitted to the forces in 70 randomly displaced supercells, with Born charges found by perturbation theory with r²SCAN.", "The strongest bonds set the cubic forces' share, which says little of a loosely held atom.", "The carriers' medians are weighted by the heat that each mode carries, and that of the free path needn't be the product of the other two. These medians follow whichever modes still carry the heat, so more scattering can raise them.", "Branches are counted from the lowest at each wavevector.", "The phonons' mesh has 375 wavevectors, and a listed mode's share of the heat is that of all its equivalent wavevectors together. The modes nearest Γ also stand for the longer waves that the mesh misses, so their shares, and those of the lowest frequencies, depend on the mesh. The four-phonon rates are sampled at random, so the lifetime and share of a mode that is scattered mostly that way can be far off.", "Tunnelling between branches is in the conductivity, and is left out of the shares of the heat and of the medians.", "An element's sites are numbered in the order in which the structure lists them.", "Wavevectors q are in the reciprocal axes of the conventional cell.", "The remaining notes are on the crystal's structure and ground state.", "The gap in r²SCAN is typically 20 to 30% too narrow, by our tests."], "structure": {"cell": {"a": 9.366, "c": 7.357}, "sites": [["La", "3a", 0, 0, 0], ["Al", "9d", 0.5567, 0, 0], ["B", "3b", 0, 0, 0.5], ["B", "9e", 0.4402, 0, 0.5], ["O", "9e", 0.589, 0, 0.5], ["O", "9e", 0.8514, 0, 0.5], ["O", "18f", 0.0345, 0.2225, 0.195]], "relaxed_in": "r²SCAN", "starting_structure": "a calculated one from the Alexandria database"}, "values": {"conductivity_W_per_m_K": 4.9, "conductivity_by_axis_W_per_m_K": {"a": 5.2, "b": 5.2, "c": 4.4}, "isotopically_pure_conductivity_W_per_m_K": 4.9, "conductivity_in_100_nm_grains_W_per_m_K": 4.4, "conductivity_by_axis_within_one_100_nm_grain_W_per_m_K": {"a": 4.6, "b": 4.6, "c": 3.8}, "frequency_below_which_heat_is_carried_in_100_nm_grains_cm-1": {"50%": 128, "90%": 351}, "percent_of_heat_by_the_lowest_three_branches_in_100_nm_grains": 42, "lattice_thermal_diffusivity_mm2_per_s": 1.3, "isochoric_heat_capacity_MJ_per_m3_K": 3.7, "heat_carriers": {"median_free_path_nm": 8.2, "median_speed_km_per_s": 3.3, "median_lifetime_ps": 2.5, "percent_of_heat_capacity_that_carries_half_the_heat": 2.2}, "frequency_below_which_heat_is_carried_cm-1": {"50%": 111, "90%": 319}, "percent_of_heat_by_frequency_cm-1": {"0 to 50": 13, "50 to 100": 32, "100 to 150": 19, "150 to 200": 15, "200 to 250": 6, "250 to 300": 4, "300 to 350": 2, "350 to 400": 2, "400 to 450": 1, "450 to 500": 1, "over 500": 5}, "percent_of_heat_by_branch": {"1": 18, "2": 19, "3": 9, "4": 15, "5": 9, "6": 8, "7 to 60": 21}, "modes_that_carry_the_most_heat": [{"branch": 2, "at": "q = (1/5, 0, 0)", "equivalent_wavevectors": 6, "frequency_cm-1": 42, "speed_km_per_s": 4.9, "lifetime_ps": 12, "percent_of_heat": 4.4}, {"branch": 1, "at": "q = (1/5, 0, 0)", "equivalent_wavevectors": 6, "frequency_cm-1": 34, "speed_km_per_s": 4.1, "lifetime_ps": 16, "percent_of_heat": 4.0}, {"branch": 4, "at": "q = (1/5, 0, 0)", "equivalent_wavevectors": 6, "frequency_cm-1": 71, "speed_km_per_s": 6.3, "lifetime_ps": 5.8, "percent_of_heat": 3.5}, {"branch": 2, "at": "q = (1/5, 0, 1/5)", "equivalent_wavevectors": 6, "frequency_cm-1": 55, "speed_km_per_s": 3.8, "lifetime_ps": 13, "percent_of_heat": 2.8}, {"branch": 3, "at": "q = (0, 0, 1/5)", "equivalent_wavevectors": 2, "frequency_cm-1": 65, "speed_km_per_s": 5.5, "lifetime_ps": 8.6, "percent_of_heat": 1.7}, {"branch": 4, "at": "q = (0, 1/5, 1/5)", "equivalent_wavevectors": 6, "frequency_cm-1": 90, "speed_km_per_s": 5.7, "lifetime_ps": 2.9, "percent_of_heat": 1.4}, {"branch": 2, "at": "q = (0, 0, 1/5)", "equivalent_wavevectors": 2, "frequency_cm-1": 39, "speed_km_per_s": 4.2, "lifetime_ps": 12, "percent_of_heat": 1.4}, {"branch": 6, "at": "q = (1/5, 1/5, 1/5)", "equivalent_wavevectors": 12, "frequency_cm-1": 182, "speed_km_per_s": 6.6, "lifetime_ps": 1.5, "percent_of_heat": 1.3}], "heat_capacity_weighted_anharmonic_linewidth_percent_of_frequency": 2.4, "cubic_forces_at_classical_thermal_displacements_percent_of_harmonic": 16, "four_phonon_percent_of_heat_carrying_phonons_scattering": 15, "tunnelling_percent_of_conductivity": 20}, "ground_state": {"method": "r²SCAN", "program": "dft", "energy_above_hull_meV_per_atom": 0, "magnetic_order": "none"}, "notes_on_the_results": {"notes": ["The conductivity would be 15% higher without four-phonon scattering, and unchanged in the relaxation-time approximation.", "Our own correction for the longest sound waves, which phono3py's mesh samples poorly, gives 8% of the conductivity.", "The grains' walls are taken to scatter every phonon. The conductivity in grains includes 0.99 W/(m K) of tunnelling, which was calculated again with the walls' scattering added to the modes' widths. The values by axis within one grain include tunnelling.", "Tunnelling isn't calculated again for the mean values without four-phonon scattering and with one isotope of each element, but is held at 0.98 W/(m K).", "By the fitted force constants, the lowest optical mode at Γ is 48 cm⁻¹, with 47% of its kinetic energy on La and 41% on O (23% on O3 and 12% on O1); and the lowest mode of the waves that double the cell, at q = (1/2, 0, 1/2), is 62 cm⁻¹, with 76% of its kinetic energy on La and 18% on O (14% on O3). A mode can be low because its atoms are heavy, so these shares needn't show which atom is held most loosely.", "A separate calculation of its harmonic spectrum, by frozen waves, found no imaginary mode at its own wavevectors."]}, "run_times": {"this_property": ["Drawing of randomly displaced supercells: 3 s on 4 vCPUs (AMD EPYC).", "r²SCAN single point, 50 runs: from 7 s (100 atoms, 4 k-points) to 15 s (100 atoms, 9 k-points) on 16 vCPUs, summing to 8.4 min.", "r²SCAN single point, 24 runs: from 8 s (60 atoms, 4 k-points) to 19 s (60 atoms, 2×2×2 k-mesh) on 4 vCPUs (AMD EPYC), summing to 5.8 min.", "r²SCAN DFPT permittivity and Born charges with their ground state (20 atoms, 4×4×4 k-mesh, further k-points of its own for the field's response): 10 s on 16 vCPUs (AMD EPYC).", "phono3py and FourPhonon, phonon Boltzmann transport with three-phonon scattering and randomly sampled four-phonon processes, after a fit of force constants to given forces (20 atoms, 375 three-phonon q-points): 5.6 min on 16 vCPUs (AMD EPYC).", "Together these used 4.2 vCPU-hours."]}}